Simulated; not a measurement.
{"material": "amorphous SiO₂/largely crystalline HfO₂ with an oxide layer of 50% Rb and 50% Zr", "family": "dipole layers between amorphous silica and largely crystalline hafnia", "design": {"dopant": "Rb", "codopant": "Zr", "share": 50}, "added_cations_1e14_per_cm2": {"Rb": 3.63, "Zr": 3.63}, "method": "Learned potentials made this structure. NEP89 quenched the two films, and PET-MAD relaxed them, and then, with every mass set to 25 u, melted the middle of the stack at 5000 K, held it at 3200 K for 4.5 ps, cooled it to 1400 K in 9 ps and then to 100 K, and relaxed it. r²SCAN at 500 eV (PAW, Γ point, dipole correction) then relaxed it for up to 12 steps, towards 0.12 eV/Å. Atoms tagged 0 stayed where the potentials put them, and those tagged 2 moved as one body. The undoped stacks' and crystalline oxides' values were calculated beforehand in the DFT code, with the same PAW files. A threshold shift is the vacuum step of a blank, which is the same stack with a layer of HfO₂, less this stack's.", "check_against_measurements": "This method missed its check: for six elements, differences between mean shifts were 0.32 V off, where 0.25 was allowed and predicting no change gives 0.44. That supports a large change's direction, and not its size. The other quantities are unchecked. No measured shift was compared for Rb. No measured shift was compared for Zr.", "limits": "There is no silicon channel, gate metal or fixed charge, and the layer was put at the interface by hand. The potentials have no explicit long-range electrostatics. PET-MAD's energies favour large dipoles more than r²SCAN's do, so it probably exaggerates differences between layers. The slab's free faces can set its gap. The melt's height is fixed by an assumed volume for each oxide, which the added thickness mostly repeats.", "note": "This is one small glass. Its step scatters from glass to glass by 0.6 to 1.2 V, depending on the layer, so only the mean of many is a prediction. A state's shares are as the DFT code divides it among the atoms, and another division would give other shares.", "zero_of_the_shifts": "The blank only adds HfO₂ to HfO₂, which should shift nothing, yet its vacuum step lies 0.26 ± 0.05 V from that of the stack with no layer, for an unknown cause. So the zero of these shifts is unsure by about that much, and those from the blank were mostly more negative than the measured ones.", "threshold_shift_of_all_cells_V": {"mean": -1.13, "standard_error": 0.084, "cells": 127, "mean_from_the_stack_with_no_layer": -0.869}, "r2SCAN": {"vacuum_step_hafnia_less_silica_eV": -1.087, "slab_gap_eV": 4.27, "highest_filled_state_shares": {"O": 0.93, "Si": 0.0, "Hf": 0.04, "Rb": 0.0, "Zr": 0.03}, "lowest_empty_state_shares": {"O": 0.39, "Si": 0.0, "Hf": 0.6, "Rb": 0.0, "Zr": 0.01}, "threshold_shift_V": 0.111, "largest_force_left_eV_per_angstrom": 0.107, "dopants": {"Rb": {"effective_coordination_number": 5.53, "oxygen_bond_angstrom": 2.926, "share_of_its_oxygens_on_Si": 0.43, "share_of_its_oxygens_on_Hf": 0.48}, "Zr": {"effective_coordination_number": 5.34, "oxygen_bond_angstrom": 2.075, "share_of_its_oxygens_on_Si": 0.38, "share_of_its_oxygens_on_Hf": 0.44}}, "Si_O_Si_bridges": 44, "oxygens_on_one_Si": 8, "O_O_bonds": 0}, "structure_from_the_learned_potentials": {"cell_angstrom": [10.5, 10.5, 29.0], "elements": "O O O O O O Si O Si Si Si O O O O O Si Si Si O O O O O O Si Si Si O O O Si O O O O Si O O O O Si O O O O Si Si O O Si Si O O Si O O O O O Si Si Si Si O O O Si O O O Si O O Hf O O Hf O Hf O O O Hf O Hf O O O O Hf O Hf Hf Hf Hf O O O O O O Hf O O O Hf O Hf O O O O Hf O O Hf Hf O O O Hf O O Hf O Hf O O O Hf Hf O O O Hf Hf O O O O Hf O O O Rb Rb O O O Zr O O Rb Zr O O Zr O Zr O Rb", "tags": "101110011011010001010010011000100001011110010000100011110011111001010101211122122221221112212111211211222111121122221212211221122111221221112221111111111111111111", "positions_angstrom": [[8.165, 2.612, 9.773], [5.072, 6.774, 6.302], [5.872, 5.874, 9.58], [7.913, 4.958, 14.124], [1.662, 8.373, 11.672], [7.881, 7.636, 5.965], [1.552, 8.604, 6.308], [5.513, 8.118, 10.688], [4.284, 5.512, 9.572], [4.148, 9.952, 6.14], [8.112, 9.294, 10.861], [1.291, 4.14, 14.174], [2.979, 3.093, 6.21], [4.889, 2.249, 12.124], [3.766, 5.393, 8.032], [9.77, 1.144, 8.397], [4.413, 2.364, 6.441], [6.056, 8.134, 12.246], [8.202, 1.289, 8.801], [4.166, 4.141, 10.413], [1.189, 4.68, 7.791], [5.832, 3.13, 6.133], [0.752, 0.34, 12.326], [2.469, 7.542, 7.172], [9.342, 5.638, 5.244], [1.887, 6.885, 10.941], [3.733, 1.187, 11.625], [9.357, 4.074, 5.691], [6.7, 7.83, 8.157], [0.802, 9.751, 7.171], [3.38, 6.602, 10.399], [0.252, 5.694, 8.652], [4.373, 0.968, 5.593], [9.897, 6.681, 7.652], [2.63, 5.498, 5.709], [7.983, 7.802, 10.202], [3.447, 0.871, 8.594], [10.039, 2.975, 11.712], [0.764, 9.896, 9.761], [5.92, 4.536, 12.453], [0.926, 6.747, 9.676], [7.42, 2.819, 6.413], [1.883, 1.278, 8.411], [3.536, 4.486, 13.036], [0.444, 3.66, 5.603], [4.423, 2.023, 8.029], [1.805, 4.212, 6.334], [0.62, 0.262, 8.41], [7.085, 9.434, 12.139], [3.784, 10.035, 7.733], [9.432, 7.019, 6.112], [6.34, 7.835, 6.579], [4.88, 8.084, 13.296], [9.911, 4.644, 9.55], [6.516, 7.36, 9.658], [2.372, 6.6, 14.497], [8.34, 2.939, 5.005], [7.462, 1.465, 7.346], [1.063, 1.062, 20.022], [3.88, 0.605, 10.126], [4.583, 3.848, 11.952], [7.339, 5.279, 12.698], [2.202, 5.301, 13.496], [3.541, 6.37, 6.757], [8.438, 3.956, 7.089], [7.861, 10.465, 9.727], [2.795, 9.296, 5.435], [9.094, 3.72, 10.606], [5.598, 9.187, 6.015], [9.566, 9.161, 11.554], [0.24, 7.899, 5.568], [0.59, 9.625, 11.326], [7.727, 3.054, 21.977], [6.106, 5.856, 18.64], [2.362, 6.699, 19.955], [1.401, 9.559, 14.738], [7.726, 10.055, 21.978], [3.888, 1.3, 22.474], [0.129, 3.053, 19.035], [1.223, 6.55, 23.569], [7.771, 1.302, 23.934], [10.255, 6.552, 22.176], [10.254, 3.051, 22.178], [7.506, 2.756, 19.531], [2.518, 4.8, 23.946], [1.223, 3.05, 23.57], [0.916, 6.512, 18.529], [8.906, 9.931, 18.269], [5.72, 3.231, 18.504], [7.77, 4.802, 23.932], [6.478, 3.049, 23.564], [3.315, 6.645, 18.064], [9.14, 4.801, 22.462], [1.862, 2.982, 20.055], [4.439, 4.863, 18.354], [7.625, 9.932, 19.869], [0.077, 1.3, 23.99], [1.054, 4.911, 20.298], [8.886, 6.63, 18.3], [5.331, 1.299, 23.995], [2.998, 3.146, 18.43], [3.73, 1.707, 16.524], [1.224, 10.049, 23.57], [0.076, 4.801, 23.992], [2.477, 6.553, 21.988], [3.558, 10.236, 18.201], [10.18, 4.953, 18.774], [8.798, 1.276, 20.288], [4.466, 1.525, 18.493], [10.253, 10.05, 22.179], [1.078, 8.397, 19.987], [3.585, 1.371, 20.32], [5.001, 10.05, 22.182], [6.477, 6.549, 23.563], [2.518, 1.303, 23.947], [5.33, 8.299, 23.995], [1.868, 6.331, 16.61], [9.141, 1.3, 22.462], [1.011, 9.956, 17.983], [2.476, 3.054, 21.987], [7.728, 6.554, 21.977], [7.5, 6.698, 19.77], [1.496, 5.852, 12.126], [2.518, 8.302, 23.944], [3.89, 8.3, 22.473], [6.474, 8.403, 19.52], [10.275, 8.287, 18.38], [5.33, 4.8, 23.995], [7.77, 8.301, 23.932], [8.495, 2.454, 17.92], [2.376, 9.951, 19.821], [10.175, 1.143, 18.478], [0.076, 8.299, 23.992], [5.002, 3.05, 22.182], [8.514, 4.672, 20.071], [6.478, 10.049, 23.564], [9.141, 8.3, 22.462], [0.768, 4.649, 16.872], [6.319, 0.931, 19.319], [3.583, 8.308, 20.402], [5.002, 6.549, 22.181], [3.888, 4.8, 22.474], [2.476, 10.056, 21.988], [3.698, 4.976, 20.256], [1.92, 1.735, 14.646], [5.644, 8.178, 16.898], [5.71, 3.168, 14.989], [0.851, 1.726, 16.917], [8.2, 4.797, 11.407], [2.493, 2.262, 11.57], [3.065, 8.923, 13.804], [3.58, 10.496, 12.667], [8.933, 8.28, 20.339], [9.28, 3.194, 15.353], [2.221, 0.047, 16.251], [0.467, 7.735, 16.52], [7.062, 6.886, 12.553], [2.197, 3.117, 16.166], [3.541, 4.705, 16.395], [1.063, 2.235, 12.837], [3.798, 9.467, 15.514], [9.575, 7.629, 14.112]]}, "structure_after_r2SCAN": {"cell_angstrom": [10.5, 10.5, 29.0], "elements": "O O O O O O Si O Si Si Si O O O O O Si Si Si O O O O O O Si Si Si O O O Si O O O O Si O O O O Si O O O O Si Si O O Si Si O O Si O O O O O Si Si Si Si O O O Si O O O Si O O Hf O O Hf O Hf O O O Hf O Hf O O O O Hf O Hf Hf Hf Hf O O O O O O Hf O O O Hf O Hf O O O O Hf O O Hf Hf O O O Hf O O Hf O Hf O O O Hf Hf O O O Hf Hf O O O O Hf O O O Rb Rb O O O Zr O O Rb Zr O O Zr O Zr O Rb", "tags": "101110011011010001010010011000100001011110010000100011110011111001010101211122122221221112212111211211222111121122221212211221122111221221112221111111111111111111", "positions_angstrom": [[8.104, 2.639, 9.714], [5.072, 6.774, 6.302], [5.851, 5.886, 9.595], [7.91, 4.969, 14.039], [1.607, 8.334, 11.643], [7.881, 7.636, 5.965], [1.552, 8.604, 6.308], [5.462, 8.174, 10.649], [4.271, 5.506, 9.579], [4.148, 9.952, 6.14], [8.06, 9.299, 10.864], [1.161, 4.099, 14.062], [2.979, 3.093, 6.21], [4.831, 2.22, 12.13], [3.766, 5.393, 8.032], [9.77, 1.144, 8.397], [4.413, 2.364, 6.441], [5.954, 8.153, 12.227], [8.202, 1.289, 8.801], [4.135, 4.138, 10.417], [1.189, 4.68, 7.791], [5.832, 3.13, 6.133], [0.734, 0.354, 12.162], [2.469, 7.542, 7.172], [9.342, 5.638, 5.244], [1.877, 6.861, 10.911], [3.65, 1.196, 11.621], [9.357, 4.074, 5.691], [6.7, 7.83, 8.157], [0.802, 9.751, 7.171], [3.38, 6.611, 10.397], [0.252, 5.694, 8.652], [4.373, 0.968, 5.593], [9.897, 6.681, 7.652], [2.63, 5.498, 5.709], [7.937, 7.803, 10.219], [3.447, 0.871, 8.594], [9.869, 2.976, 11.676], [0.75, 9.81, 9.695], [5.857, 4.481, 12.474], [0.931, 6.758, 9.64], [7.42, 2.819, 6.413], [1.883, 1.278, 8.411], [3.487, 4.484, 13.056], [0.444, 3.66, 5.603], [4.423, 2.023, 8.029], [1.805, 4.212, 6.334], [0.62, 0.262, 8.41], [7.036, 9.422, 12.148], [3.784, 10.035, 7.733], [9.432, 7.019, 6.112], [6.34, 7.835, 6.579], [4.766, 8.12, 13.268], [9.894, 4.656, 9.542], [6.475, 7.377, 9.659], [2.177, 6.572, 14.433], [8.34, 2.939, 5.005], [7.462, 1.465, 7.346], [0.429, 0.929, 19.827], [3.848, 0.604, 10.129], [4.514, 3.816, 11.964], [7.254, 5.268, 12.647], [2.114, 5.261, 13.451], [3.541, 6.37, 6.757], [8.438, 3.956, 7.089], [7.842, 10.48, 9.738], [2.795, 9.296, 5.435], [8.996, 3.759, 10.551], [5.598, 9.187, 6.015], [9.525, 9.158, 11.524], [0.24, 7.899, 5.568], [0.552, 9.582, 11.259], [7.063, 2.924, 21.787], [5.543, 5.718, 18.414], [1.736, 6.58, 19.77], [1.115, 9.401, 14.558], [7.063, 9.926, 21.788], [3.225, 1.171, 22.284], [-0.506, 2.925, 18.848], [0.559, 6.42, 23.379], [7.107, 1.173, 23.744], [9.591, 6.422, 21.985], [9.59, 2.922, 21.987], [6.94, 2.629, 19.32], [1.854, 4.67, 23.755], [0.56, 2.92, 23.38], [0.325, 6.393, 18.315], [8.31, 9.8, 18.058], [5.128, 3.121, 18.397], [7.106, 4.672, 23.742], [5.814, 2.919, 23.374], [2.74, 6.533, 17.916], [8.477, 4.671, 22.272], [1.225, 2.852, 19.861], [3.858, 4.754, 18.23], [7.019, 9.793, 19.663], [-0.587, 1.17, 23.8], [0.432, 4.785, 20.08], [8.292, 6.51, 18.085], [4.667, 1.169, 23.805], [2.404, 3.037, 18.268], [3.259, 1.633, 16.386], [0.56, 9.919, 23.38], [-0.587, 4.671, 23.801], [1.813, 6.424, 21.798], [2.934, 10.148, 18.028], [9.588, 4.827, 18.543], [8.188, 1.14, 20.081], [3.899, 1.397, 18.356], [9.589, 9.92, 21.989], [0.439, 8.269, 19.79], [2.953, 1.244, 20.148], [4.338, 9.92, 21.992], [5.814, 6.419, 23.373], [1.854, 1.174, 23.756], [4.666, 8.169, 23.805], [1.339, 6.225, 16.45], [8.477, 1.171, 22.272], [0.419, 9.818, 17.777], [1.812, 2.925, 21.797], [7.064, 6.424, 21.787], [6.909, 6.574, 19.567], [1.468, 5.784, 12.04], [1.854, 8.172, 23.754], [3.226, 8.17, 22.282], [5.889, 8.269, 19.24], [9.686, 8.161, 18.155], [4.667, 4.67, 23.805], [7.106, 8.172, 23.742], [7.882, 2.307, 17.674], [1.744, 9.824, 19.635], [9.587, 1.011, 18.264], [-0.588, 8.169, 23.802], [4.338, 2.92, 21.992], [7.909, 4.546, 19.86], [5.814, 9.919, 23.374], [8.477, 8.17, 22.272], [0.246, 4.518, 16.68], [5.728, 0.795, 19.121], [2.94, 8.19, 20.216], [4.338, 6.419, 21.99], [3.225, 4.67, 22.284], [1.812, 9.926, 21.798], [3.081, 4.861, 20.1], [1.43, 1.606, 14.562], [5.283, 7.9, 16.557], [5.452, 3.327, 15.164], [0.356, 1.603, 16.78], [8.083, 4.85, 11.307], [2.453, 2.317, 11.543], [2.89, 8.909, 13.748], [3.436, 10.51, 12.649], [8.304, 8.149, 20.149], [8.891, 2.811, 15.034], [1.741, -0.048, 16.123], [-0.063, 7.61, 16.303], [6.907, 6.865, 12.514], [1.733, 3.019, 16.055], [3.062, 4.598, 16.271], [0.922, 2.239, 12.712], [3.467, 9.494, 15.465], [9.469, 7.467, 13.816]]}, "run_times": ["melt and quench of 2 cells with the learned potential PET-MAD, 64 runs (162 atoms): 2,123 to 4,220 s each on 4 vCPUs (AMD EPYC, Intel Xeon).", "r²SCAN relaxation, 127 runs (162 atoms): 100 to 1,238 s each on 16 vCPUs (AMD EPYC, Intel Xeon).", "HSE06 single point, 4 runs (162 atoms): 411 to 592 s each on 16 vCPUs (AMD EPYC)."]}